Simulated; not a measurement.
{"formula": "MgTi2Al2", "space_group": "P4/mbm", "property": "electric field gradients and quadrupole couplings", "method": {"name": "r²SCAN", "program": "dft", "known_error": "In our tests on 74 crystals, none a known magnet or with a U, 83 quadrupole couplings lay typically 10% from the measured ones, but small ones can be far off, and in four salts with nearly degenerate d orbitals Fe's Mössbauer splittings were mostly 1.6 to 3 times too large."}, "notes": ["The gradients are for atoms at rest. Vzz is the tensor's principal value of largest size. A coupling is the size of eQVzz/h, for the isotope's tabulated quadrupole moment Q (Stone, IAEA, INDC(NDS)-0833, 2021).", "The gradients are those of the magnetic state, whose order, uneven filling of the orbitals or slight distortion can give a site a gradient or an asymmetry that the structure's symmetry forbids. Where it makes a site's atoms differ, the largest is given. An NQR line leaves out the hyperfine field of that order, which would split it."], "caution": "Some of these results are doubtful; see the notes after them.", "structure": {"cell": {"a": 7.429, "c": 3.195}, "sites": [["Mg", "2a", 0, 0, 0], ["Ti", "4h", 0.1737, 0.6737, 0.5], ["Al", "4g", 0.377, 0.877, 0]], "relaxed_in": "r²SCAN", "starting_structure": "a guess, made by putting other elements into a structure that a learned potential had relaxed, and scaling its cell"}, "values": {"sites": {"Mg": {"Vzz_1e21_V_per_m2": 0.24, "asymmetry": 0.0, "isotope": "25Mg", "quadrupole_coupling_size_MHz": 1.17, "highest_NQR_line_MHz": 0.351}, "Ti": {"Vzz_1e21_V_per_m2": -6.54, "asymmetry": 0.66, "isotope": "49Ti", "quadrupole_coupling_size_MHz": 39.1, "highest_NQR_line_MHz": 7.99}, "Al": {"Vzz_1e21_V_per_m2": 1.21, "asymmetry": 0.67, "Vzz_axis": "along c", "isotope": "27Al", "quadrupole_coupling_size_MHz": 4.28, "highest_NQR_line_MHz": 1.2}}}, "ground_state": {"method": "r²SCAN", "program": "dft", "energy_above_hull_meV_per_atom": 158, "magnetic_order": "antiferromagnetic", "kind_of_order_is_decided_in_this_method": false}, "notes_on_the_results": {"notes": ["By Löwdin's projections, Al's p orbital along the axis of Vzz holds 0.84 electrons, and the two across it 0.96 each on average. These counts move charge from anions to cations, so they compare only between sites with like neighbours, and to about 0.03 electron. In our tests an imbalance of under 0.2 electron followed the gradient poorly.", "At Mg and Ti, a coarser mesh of k-points may change the gradient by up to a quarter, or by 0.04 × 10²¹ V/m² where it is small.", "The remaining notes are on the crystal's structure and ground state.", "The crystal's relaxation moved far from the starting structure.", "The magnetic order is undecided, since the lowest states are too close to rank with confidence. DFT often gives a metal weak moments that the real one lacks, so this one's may not be real."]}, "run_times": {"this_property": ["r²SCAN single point with electric field gradients, 2 runs (20 atoms, spin-polarised): 12 s (250 k-points) and 45 s (504 k-points) on 16 vCPUs.", "r²SCAN single point (20 atoms, 250 k-points, spin-polarised): 15 s on 16 vCPUs (AMD EPYC).", "Together these used 19 vCPU-minutes."]}}